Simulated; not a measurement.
{"formula": "Ti6Pd5Cu", "space_group": "Immm", "property": "plasma frequency and Fermi velocity", "method": {"name": "r²SCAN", "program": "The DFT code and BoltzTraP2 26.3.1", "known_error": "In our tests on 28 metals, its plasma frequencies missed the measured ones by 13% in the median and were mostly too high, most of all in the magnets Fe and FeSn, at 1.7 and 2.6 times the measured."}, "notes": ["BoltzTraP2 interpolated the bands from 12896 irreducible k-points. The sums over the Fermi surface are at 300 K, without spin–orbit coupling. The plasma frequency is Drude's, unscreened. All electrons are taken to have one mean free path λ, which isn't calculated. Correlations that make electrons heavier are left out.", "These are the figures of the magnetic order that is given, and can change much with that order.", "The remaining notes are on the crystal's structure and ground state.", "r²SCAN can give a metal moments that are too large, or that the real one lacks, and can choose the wrong order."], "structure": {"cell": {"a": 3.965, "b": 7.731, "c": 11.926}, "sites": [["Ti", "4g", 0, 0.2529, 0], ["Ti", "8l", 0, 0.2487, 0.3346], ["Pd", "2b", 0, 0.5, 0.5], ["Pd", "4i", 0, 0, 0.1677], ["Pd", "4j", 0.5, 0, 0.3372], ["Cu", "2c", 0.5, 0.5, 0]], "relaxed_in": "r²SCAN", "starting_structure": "a calculated one from the Alexandria database"}, "values": {"plasma_frequency_eV": 4.15, "rms_fermi_velocity_1e5_m_per_s": 3.54, "resistivity_times_mean_free_path_1e-16_ohm_m2": 10.8, "lowest_plasma_frequency_eV": 3.61, "highest_plasma_frequency_eV": 4.9, "resistivity_times_mean_free_path_along_best_axis_1e-16_ohm_m2": 8.31, "resistivity_times_mean_free_path_along_worst_axis_1e-16_ohm_m2": 13.1}, "ground_state": {"method": "r²SCAN", "program": "dft", "energy_above_hull_meV_per_atom": 47, "magnetic_order": "antiferromagnetic"}, "notes_on_the_results": {"notes": ["The plasma frequency is 4.90 eV along b, 3.84 along a and 3.61 along c, with a root mean square of 4.15. On their own k-mesh, these sums have 0.80 states per eV and atom at the Fermi level.", "The resistivity times λ is 8.31 × 10⁻¹⁶ Ω m² along b, 12.2 along a and 13.1 along c, with a harmonic mean of 10.8."]}, "run_times": {"this_property": ["r²SCAN single point with band energies, 101 runs (24 atoms, 320 k-points, spin-polarised): from 86 s (bands at 48 k-points) to 7.5 min (bands at 236 k-points) on 16 vCPUs, summing to 4.1 h.", "BoltzTraP2, band interpolation and Boltzmann transport, 5 runs (24 atoms): from 5 s (34 bands, 48 irreducible k-points) to 24 s (34 bands, 1,734 irreducible k-points) on 4 vCPUs (Intel Xeon), summing to 51 s.", "BoltzTraP2, band interpolation and Boltzmann transport, 2 runs (24 atoms, 36 bands): 85 s (4,704 irreducible k-points) and 10 min (12,896 irreducible k-points) on 32 vCPUs (Intel Xeon).", "Together these used 72 vCPU-hours."]}}